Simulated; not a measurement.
{"formula": "NbCr2", "space_group": "Fd-3m", "property": "the elastic constants, and the bulk, shear and Young's moduli, in a hybrid", "method": {"name": "small strains in a hybrid, starting from the crystal as relaxed in HSEsol", "program": "dft", "run_in": "HSEsol", "in_general": "The crystal is strained slightly along each independent direction, in the hybrid that relaxed it and its own magnetic order. Each cell's atoms are relaxed on a coarse k-mesh, and r²SCAN's change of stress on a fine one corrects for that, except in a magnetic or correlated insulator, or where a strain nearly closes r²SCAN's gap. The moduli are Hill's means at 0 K. The DFT code relaxes the crystal and each strained cell's atoms, and gives the stresses. Our own scripts combine them and fit the constants."}, "caution": "Some of these results are doubtful; see the notes after them.", "values": {"bulk_modulus_in_GPa": null, "shear_modulus_in_GPa": null, "Young's_modulus_in_GPa": null}, "structure": {"origin_choice": 2, "cell": {"a": 6.822}, "sites": [["Nb", "8a", 0.125, 0.125, 0.125], ["Cr", "16d", 0.5, 0.5, 0.5]], "relaxed_in": "HSEsol", "starting_structure": "a measured one from the Crystallography Open Database"}, "notes_on_the_results": {"notes": ["There are no reliable elastic constants in HSEsol. A strained cell lies 87.0 meV per atom lower than it would if its stress were linear in the strain, so the stresses give no reliable elastic constants. That can happen where a strain lets an open shell's orbitals or spins settle into another state, or where the crystal is near an instability.", "A linear fit to the stresses all the same gives, in GPa, C₁₁ = 280, C₁₂ = 129, C₄₄ = −1.6 (atoms relaxed under strains of about 2%). By those the crystal would be mechanically unstable. These numbers may be far off, and don't count as results."]}, "run_times": {"this_calculation": ["r²SCAN relaxation in a fixed cell for the elastic constants, 6 runs (6 atoms, 14×14×14 k-mesh, spin-polarised): from 16 s (1 step) to 2.5 min (3 steps) on 16 vCPUs, summing to 7.4 min.", "HSEsol relaxation in a fixed cell for the elastic constants, 4 runs (6 atoms, 5×5×5 k-mesh, spin-polarised): from 20 s (1 step) to 6.8 min (5 steps) on 16 vCPUs, summing to 12 min.", "r²SCAN single point for the elastic constants, 10 runs (6 atoms): from 2 s (5×5×5 k-mesh) to 41 s (6×6×6 k-mesh, spin-polarised) on 4 vCPUs (Intel Xeon), summing to 4.0 min.", "r²SCAN single point for the elastic constants, 4 runs (6 atoms, 14×14×14 k-mesh, spin-polarised): 72 to 81 s each on 16 vCPUs (AMD EPYC), summing to 5.1 min.", "HSEsol single point for the elastic constants, 2 runs (6 atoms, 6×6×6 k-mesh, spin-polarised): 7.2 to 7.6 min each on 16 vCPUs.", "Together these used 11 vCPU-hours."]}}